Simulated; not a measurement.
{"formula": "Tl2CoCl4", "space_group": "P2_1/m", "property": "magnetic ground state among collinear orders", "method": {"name": "r²SCAN+U+rVV10 (U = 2.3 eV on Co)", "program": "dft", "known_error": "On oxides and halides with a U in our tests, it told rightly whether a magnet has a net moment or is an antiferromagnet in 158 of 184, missed measured ordered moments by 0.3 μB on average, and gave an order to 10 of 11 that really have none. Its competing phases and elements may have used any of our builds. Put on one zero, their energies agreed within 0.13 meV per atom in nine of ten, but about one magnetic run in fifty ended in another state."}, "notes": ["The moments are spins alone, and a site's is that within a sphere whose radius is about 0.4 of its atom's shortest bond.", "A label such as Cl1 counts that element's sites, in the structure's order.", "The values with spin–orbit coupling rest on a further run, with no atom moved and the spins started along c. All the others leave it out.", "In our tests on five chlorides and bromides, the gap in r²SCAN with a U was up to 1.5 eV too narrow."], "caution": "Some of these results are doubtful; see the notes after them.", "structure": {"cell": {"a": 6.583, "b": 6.9, "c": 9.147, "beta": 110.57}, "sites": [["Tl", "2e", 0.1874, 0.25, 0.0274], ["Tl", "2e", 0.315, 0.25, 0.5886], ["Co", "2e", 0.8041, 0.25, 0.2224], ["Cl", "2e", 0.566, 0.25, 0.3493], ["Cl", "2e", 0.6331, 0.25, 0.9573], ["Cl", "4f", -0.0298, 0.4925, 0.7083]], "relaxed_in": "r²SCAN+U+rVV10 (U = 2.3 eV on Co)", "starting_structure": "a guess, made by putting other elements into another crystal's structure, and relaxing or resizing it with learned potentials"}, "values": {"magnetic_order": "antiferromagnetic", "kind_of_order_is_decided_in_this_method": true, "net_moment_μB_per_formula_unit": 0.0, "site_moments_μB": {"Co": [2.56, -2.56], "Cl1": [0.04, -0.04], "Cl2": [0.04, -0.04], "Cl3": [0.05, -0.05]}, "with_spin_orbit": {"sizes_of_spin_moments_μB": {"Co": 2.56}}, "without_it_on_the_same_k_points": {"sizes_of_spin_moments_μB": {"Co": 2.56}}, "list_of_orders": [{"order": "the ground state's order (spins opposed in half of the Co–Co pairs at 5.75 Å, half at 5.93 Å, half at 6.52 Å and none at 6.58 Å)", "energy_meV_per_magnetic_atom": -1.1}, {"order": "spins opposed in half of the Co–Co pairs at 5.75 Å, half at 5.93 Å, half at 6.52 Å and all at 6.58 Å", "energy_meV_per_magnetic_atom": -1.1}, {"order": "spins opposed in all of the Co–Co pairs at 5.75 Å, all at 5.93 Å, none at 6.52 Å and all at 6.58 Å", "energy_meV_per_magnetic_atom": -0.6}, {"order": "spins opposed in all of the Co–Co pairs at 5.75 Å, all at 5.93 Å, all at 6.52 Å and none at 6.58 Å", "energy_meV_per_magnetic_atom": -0.5}, {"order": "parallel spins", "energy_meV_per_magnetic_atom": 0}]}, "ground_state": {"method": "r²SCAN+U+rVV10", "program": "dft", "energy_above_hull_meV_per_atom": 17}, "notes_on_the_results": {"notes": ["By their coarse meshes of k-points, the list's energies can be several meV off.", "Spins are opposed in half of the Co–Co pairs at 5.75 Å and in half at 5.93 Å. The spins form alternating (011) layers, 5.4 Å apart.", "This is the lowest state found from 16 collinear starts. The list's distances and energies, per Co, are from rougher runs with fewer k-points, on the structure relaxed from parallel spins. With the full k-points, and relaxed only where that promised a gain, this state lies 1.1 meV per Co below parallel spins. Relaxing this order promised next to no gain, so its structure is the one to which the parallel start relaxed. The list leaves out further states, from −0.5 up.", "The electrons with a U may settle in several states, and this is the lowest that a search found in this cell."]}}